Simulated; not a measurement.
{"formula": "C12H11Br2NO4", "space_group": "P-1", "property": "relaxed structure and formation energy", "method": {"name": "r²SCAN+rVV10", "program": "dft", "known_error": "On molecular and organic crystals with hydrogen in our tests, none with a Hubbard U, it put 14 formation energies 0.1 eV per atom below their measured enthalpies, and made volumes 5% too small, on average. Its competing phases and elements may have used any of our builds. Put on one zero, their energies agreed within 0.13 meV per atom in nine of ten, but about one magnetic run in fifty ended in another state."}, "notes": ["The hull is built from a list of measured and predicted phases of these elements, in the same method. Most of those were relaxed by a learned potential and then loosely by DFT, which in a few left the potential's cell as it was.", "The formation energy leaves out zero-point energy, which matters with so much hydrogen.", "The cohesive energy is relative to free atoms, and not to free molecules.", "An organic compound can lie far above the hull and still keep, since its bonds change only over high barriers.", "The groups are judged by their atoms' distances, and leave out bonds to metals.", "A label such as C1 counts that element's sites, in the structure's order.", "The formation energy is relative to graphite, H₂ molecules, O₂ molecules, N₂ molecules and solid Br₂.", "Our list of phases has no other structure of this formula, so none was compared.", "In a crystal of molecules, the gap in r²SCAN+rVV10 was typically 35 to 45% narrower than by G₀W₀ in our tests."], "values": {"formation_energy_eV_per_atom": -0.276, "energy_above_hull_meV_per_atom": 272, "cohesive_energy_eV_per_atom": 4.85, "band_gap_eV": 3.32, "gap_is_direct": false, "least_direct_gap_eV": 3.4, "density_g_per_cm3": 2.0, "volume_Å3_per_atom": 10.89, "magnetic_order": "none", "covalent_groups_of_non_metals_per_formula_unit": {"C12H11Br2NO4": 1}, "dimensions_of_bonding": 0, "is_polar": false, "nearest_neighbours_Å": {"C–H": 1.08, "C–O": 1.21, "C–C": 1.38, "C–N": 1.4, "C–Br": 1.89}, "neighbours": {"C1 and C11": "3 H at 1.09 Å and 1 C at 1.49 Å", "C2 and C12": "1 O at 1.21 to 1.22 Å, 1 N at 1.40 to 1.42 Å and 1 C at 1.49 Å", "C3 and C8": "2 C at 1.38 to 1.40 Å (122° apart) and 1 Br at 1.89 Å", "C4 and C5": "1 H at 1.08 Å and 2 C at 1.38 to 1.40 Å (C–C–C 118 to 119°)", "C6": "3 C (2 at 1.40 and 1 at 1.49 Å)", "C7": "2 O at 1.21 and 1.34 Å (123° apart) and 1 C at 1.49 Å", "C9": "2 C at 1.40 Å and 1 N at 1.43 Å", "C10": "3 H at 1.09 Å and 1 O at 1.44 Å", "H1, H2, H3, H4, H5, H6, H7, H8, H9, H10 and H11": "1 C at 1.08 to 1.09 Å", "O1, O2 and O4": "1 C at 1.21 to 1.22 Å", "O3": "2 C at 1.34 and 1.44 Å (115° apart)", "N": "3 C (1 at 1.40, 1 at 1.42 and 1 at 1.43 Å)", "Br1 and Br2": "1 C at 1.89 Å"}, "lowest_mixture_of_other_formulas": [{"formula": "C", "share_of_atoms": 0.383}, {"formula": "(H3O)Br·2H2O", "space_group": "Cc", "share_of_atoms": 0.367, "formation_energy_eV_per_atom": -0.978, "structure_is_from": "the Materials Project"}, {"formula": "NH4Br", "space_group": "P-43m", "share_of_atoms": 0.2, "formation_energy_eV_per_atom": -0.6, "structure_is_from": "the Materials Project"}, {"formula": "CO2", "space_group": "Pa-3", "share_of_atoms": 0.05, "formation_energy_eV_per_atom": -1.384, "structure_is_from": "the Materials Project"}], "energy_above_that_mixture_meV_per_atom": 272}, "structure": {"cell": {"a": 7.294, "b": 8.749, "c": 10.775, "alpha": 79.33, "beta": 76.13, "gamma": 82.75}, "sites": [["C", "2i", 0.021, 0.355, 0.167], ["C", "2i", 0.1783, 0.5822, 0.8358], ["C", "2i", 0.1907, 0.1665, 0.6574], ["C", "2i", 0.1991, 0.1141, 0.7855], ["C", "2i", 0.2165, 0.0657, 0.5682], ["C", "2i", 0.235, 0.9542, 0.8264], ["C", "2i", 0.2432, 0.8957, 0.9643], ["C", "2i", 0.2545, 0.9081, 0.6102], ["C", "2i", 0.2642, 0.849, 0.7382], ["C", "2i", 0.2958, 0.958, 0.1546], ["C", "2i", 0.4138, 0.522, 0.2429], ["C", "2i", 0.4859, 0.3539, 0.2547], ["H", "2i", 0.0352, 0.3016, 0.2645], ["H", "2i", 0.0674, 0.267, 0.1036], ["H", "2i", 0.1111, 0.4505, 0.1306], ["H", "2i", 0.1662, 0.9104, 0.2137], ["H", "2i", 0.1781, 0.196, 0.8528], ["H", "2i", 0.2134, 0.1098, 0.468], ["H", "2i", 0.2667, 0.5283, 0.2963], ["H", "2i", 0.3229, 0.0613, 0.1876], ["H", "2i", 0.4142, 0.8689, 0.1566], ["H", "2i", 0.4199, 0.5724, 0.1416], ["H", "2i", 0.4998, 0.5898, 0.2787], ["O", "2i", 0.2217, 0.7627, 0.0184], ["O", "2i", 0.2223, 0.4511, 0.8852], ["O", "2i", 0.2766, 0.0085, 0.0226], ["O", "2i", 0.3804, 0.249, 0.292], ["N", "2i", 0.3177, 0.6869, 0.7732], ["Br", "2i", 0.1456, 0.3821, 0.5982], ["Br", "2i", 0.297, 0.7718, 0.487]], "relaxed_in": "r²SCAN+rVV10", "before_relaxation": {"source": "a measured one from the Crystallography Open Database", "space_group": "P-1", "cell": {"a": 7.639, "b": 8.887, "c": 10.869, "alpha": 78.19, "beta": 76.16, "gamma": 82.75}, "sites": [["C", "2i", 0.0001, 0.3543, 0.1687], ["C", "2i", 0.1899, 0.5844, 0.8316], ["C", "2i", 0.1916, 0.1603, 0.6535], ["C", "2i", 0.2016, 0.1093, 0.7801], ["C", "2i", 0.221, 0.063, 0.5665], ["C", "2i", 0.2407, 0.9522, 0.823], ["C", "2i", 0.2475, 0.8942, 0.9608], ["C", "2i", 0.2621, 0.9075, 0.6094], ["C", "2i", 0.272, 0.8498, 0.7359], ["C", "2i", 0.2881, 0.9583, 0.1502], ["C", "2i", 0.4157, 0.5138, 0.2346], ["C", "2i", 0.4884, 0.3484, 0.2476], ["H", "2i", 0.0102, 0.3076, 0.2569], ["H", "2i", 0.0359, 0.2761, 0.1135], ["H", "2i", 0.0798, 0.4386, 0.1359], ["H", "2i", 0.1789, 0.9095, 0.2009], ["H", "2i", 0.1821, 0.1801, 0.8377], ["H", "2i", 0.2134, 0.1009, 0.4794], ["H", "2i", 0.2897, 0.5208, 0.2827], ["H", "2i", 0.3009, 0.0492, 0.1844], ["H", "2i", 0.3942, 0.8848, 0.1553], ["H", "2i", 0.4215, 0.5575, 0.1435], ["H", "2i", 0.4882, 0.5714, 0.2692], ["O", "2i", 0.2257, 0.7652, 0.0162], ["O", "2i", 0.2313, 0.4531, 0.8783], ["O", "2i", 0.2736, 0.0047, 0.0174], ["O", "2i", 0.3898, 0.2446, 0.2806], ["N", "2i", 0.3244, 0.6887, 0.773], ["Br", "2i", 0.1375, 0.3728, 0.5952], ["Br", "2i", 0.3061, 0.7741, 0.4885]]}}, "measured": ["Measured at 173 K: a = 7.639 Å, b = 8.887 Å, c = 10.869 Å, α = 78.19°, β = 76.16° and γ = 82.75° (Jasinski et al., Acta Crystallographica E, 2011; COD 2231462). The relaxed volume is 6.5% smaller. In the measured cell, the relaxed fractional coordinates put every atom but H within 0.16 Å of its measured place, and every H within 0.27 Å. A measured place of H is often rough, above all where it was found with X-rays, which hardly see H and put it too near the atom that it is bonded to."], "notes_on_the_results": {"notes": ["DFT reaches this structure both by itself and after a learned potential has taken the relaxation's first steps. No distortion of lower symmetry was looked for, except any that an order of spins or orbitals brings, so the crystal may be unstable against one.", "Its volume ends 6% smaller than in the measured structure from which it began. The calculation leaves out thermal and zero-point expansion.", "The strongest bonds, judged by their lengths, form separate C₁₂H₁₁O₄NBr₂ groups, and the shortest contact between those is H–O at 2.23 Å. Between atoms other than H it is C–O at 3.05 Å.", "No moments survive from a start with parallel spins.", "The band gap is indirect, from the zone-boundary point k = (0, 0.5, 0) to the zone-boundary point k = (0.5, 0, 0). The least direct gap lies at the zone-boundary point k = (0, 0.5, 0). Here k is in the reciprocal axes of the conventional cell."]}, "run_times": {"relaxation_and_ground_state": ["The learned potential PET-MAD, first guess at the structure, which DFT may not use (60 atoms): 2.1 min on 4 vCPUs (AMD EPYC).", "r²SCAN+rVV10 single point, 2 runs (60 atoms, 18 k-points, spin-polarised): 21 to 45 s each on 16 vCPUs (Intel Xeon).", "r²SCAN+rVV10 relaxation, 3 runs (60 atoms): from 17 s (60 k-points, 2 steps) to 44 s (12 k-points, 12 steps) on 16 vCPUs, summing to 91 s.", "r²SCAN+rVV10 single point with band energies, 2 runs (60 atoms, 18 k-points): 17 s (bands at 59 k-points) and 21 s (bands at 95 k-points) on 16 vCPUs (AMD EPYC).", "Together these used 60 vCPU-minutes."]}}